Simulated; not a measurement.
{"formula": "Cu3Sn", "space_group": "Cmcm", "property": "relaxed structure and ground state", "method": {"name": "r²SCAN+D3", "program": "dft", "in_general": "The crystal is relaxed with density functional theory in a plane-wave PAW code, using r²SCAN+D3, with spin. That is r²SCAN, a meta-GGA functional, with the D3(BJ) correction for dispersion forces. DFT starts from a learned potential's guess (PET-MAD or PET-OMat) where that lies near the starting structure, and from the starting structure too where the guess goes far. A few collinear magnetic orders are tried wherever a moment survives, and the relaxation keeps the starting symmetry unless such an order lowers it. All this is at 0 K, for perfectly ordered crystals, without zero-point energy, spin–orbit coupling or a Hubbard U. D3 adds an attraction between pairs of atoms, whose strength goes by their elements and their numbers of neighbours. It is used with Becke–Johnson damping and without its three-body term. D4 has one, but its pair terms differ too, since they depend on charges and have other fitted numbers. In the binding between layers, chains or molecules, that difference outweighed the triples in about half of 38 crystals that we compared. For some elements the pairs' strength can change abruptly with the number of neighbours, which put steps of up to 75 meV per atom in the energies of their measured crystals as we scaled the cells. Such steps turned up with Cr, Mn, Fe, Co, Ni, Ge, Mo, Tc, Ru, Pd, In, Sn, W, Re, Tl and Pb, though seldom with some of them.", "caveats": ["Grey tin, the reference for Sn, really lies about 0.02 eV per atom below white tin, the metal (Mehl et al., arXiv:2010.07168), and r²SCAN makes that 0.13. So a metal's formation energy can be about 0.1 eV too high for each Sn atom, as our fit to measured intermetallics also finds, with a wide scatter. That changes its energy above competing phases only as far as elemental Sn is one of those competing phases."]}, "notes": ["Grey tin, the reference for Sn, really lies about 0.02 eV per atom below white tin, the metal (Mehl et al., arXiv:2010.07168), and r²SCAN makes that 0.13. So a metal's formation energy can be about 0.1 eV too high for each Sn atom, as our fit to measured intermetallics also finds, with a wide scatter. That changes its energy above competing phases only as far as elemental Sn is one of those competing phases.", "The dispersion term of r²SCAN+D3 can change abruptly with an atom's number of neighbours. As we scaled measured crystals' cells, this put steps of up to 6 meV per atom in the energies of some with Sn. We didn't check this crystal or its elements' references for such a step. One could make its cell and energy wrong."], "structure": {"cell": {"a": 5.437, "b": 47.376, "c": 4.253}, "sites": [["Cu", "4c", 0, 0.0304, 0.25], ["Cu", "4c", 0, 0.1297, 0.25], ["Cu", "4c", 0, 0.2299, 0.25], ["Cu", "4c", 0, 0.3301, 0.25], ["Cu", "4c", 0, 0.4307, 0.25], ["Cu", "8g", 0.2375, 0.9843, 0.25], ["Cu", "8g", 0.2449, 0.5843, 0.25], ["Cu", "8g", 0.2467, 0.6844, 0.25], ["Cu", "8g", 0.2472, 0.7844, 0.25], ["Cu", "8g", 0.249, 0.8844, 0.25], ["Sn", "4c", 0, 0.534, 0.25], ["Sn", "4c", 0, 0.6343, 0.25], ["Sn", "4c", 0, 0.7343, 0.25], ["Sn", "4c", 0, 0.8342, 0.25], ["Sn", "4c", 0, 0.9336, 0.25]], "relaxed_in": "r²SCAN+D3", "starting_structure": "a measured one from the Crystallography Open Database", "before_relaxation": {"space_group": "Cmcm", "cell": {"a": 5.52, "b": 47.79, "c": 4.333}, "sites": [["Cu", "4c", 0, 0.0309, 0.25], ["Cu", "4c", 0, 0.1304, 0.25], ["Cu", "4c", 0, 0.2308, 0.25], ["Cu", "4c", 0, 0.3308, 0.25], ["Cu", "4c", 0, 0.4314, 0.25], ["Cu", "8g", 0.2385, 0.984, 0.25], ["Cu", "8g", 0.2466, 0.5841, 0.25], ["Cu", "8g", 0.2474, 0.6843, 0.25], ["Cu", "8g", 0.248, 0.784, 0.25], ["Cu", "8g", 0.2489, 0.8838, 0.25], ["Sn", "4c", 0, 0.5338, 0.25], ["Sn", "4c", 0, 0.6338, 0.25], ["Sn", "4c", 0, 0.7339, 0.25], ["Sn", "4c", 0, 0.8337, 0.25], ["Sn", "4c", 0, 0.9332, 0.25]]}}, "values": {"volume_Å3_per_atom": 13.69, "density_g_per_cm3": 9.38, "formation_energy_eV_per_atom": 0.02, "band_gap_eV": 0.0, "magnetic_order": "none"}, "measured": ["Measured at 293 K: a = 5.520 Å, b = 47.790 Å and c = 4.333 Å (Müller and Lidin, Acta Crystallographica B, 2014; COD 2310774). The relaxed volume is 4.2% smaller. In the measured cell, the relaxed fractional coordinates put every atom within 0.05 Å of its measured place."], "notes_on_the_results": {"notes": ["Relaxed Cu₃Sn: space group Cmcm, 40 atoms in the primitive cell, 13.69 Å³ per atom, 9.38 g/cm³", "Neighbours: Cu1, Cu2 and Cu3 have 8 Cu (6 at 2.54 to 2.61 and 2 at 2.90 to 2.93 Å) and 4 Sn at 2.72 to 2.73 Å [anticuboctahedron]. Cu4, Cu5, Cu6, Cu7, Cu8, Cu9 and Cu10 have 8 Cu at 2.54 to 2.93 Å and 4 Sn at 2.68 to 2.75 Å [anticuboctahedron]. Sn1, Sn2, Sn3, Sn4 and Sn5 have 12 Cu at 2.68 to 2.75 Å [anticuboctahedron]. The shortest Sn–Sn distance is 3.76 Å.", "Formation energy: 0.020 eV per atom, from fcc Cu (space group Fm-3m) and grey Sn (space group Fd-3m).", "Magnetism: no moments. No lower state came from starting with parallel spins.", "Band gap (r²SCAN+D3): none, so it is a metal. The density of states at the Fermi level, averaged over about 0.1 eV, is 0.25 per eV per atom."]}, "run_times": {"this_calculation": ["The learned potential PET-MAD, first guess at the structure, which DFT may not use (40 atoms): 15 s on 4 vCPUs (Intel Xeon).", "r²SCAN+D3 single point, 5 runs (40 atoms): from 36 s (70 k-points, light settings) to 70 s (196 k-points) on 16 vCPUs, summing to 4.7 min.", "r²SCAN+D3 relaxation, 2 runs (40 atoms): 62 s (70 k-points, 5 steps) and 62 s (196 k-points, 4 steps) on 16 vCPUs.", "r²SCAN+D3 single point with band energies (40 atoms, 84 k-points, bands at 97 k-points): 92 s on 16 vCPUs (Intel Xeon).", "s-dftd3, D3 dispersion energies at several volumes (40 atoms): 1 s on 4 vCPUs (AMD EPYC).", "Together these used 2.2 vCPU-hours."]}}